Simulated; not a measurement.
{"material": "amorphous Ta₅₁Te₄₉ oxide", "nominal_atomic_percent": {"O": 69.28, "Ta": 15.67, "Te": 15.05}, "how_its_cells_were_made": "The learned potential PET-MAD-S 1.6 cooled 6 melts of about 102 atoms (starting temperature 3800 to 4400 K) at 84 to 96 K/ps, with its pressure corrected to DFT's, to 45% of their starting temperature, and then to 300 K in a few ps. VASP, in r²SCAN+rVV10 without spin, then relaxed each glass's atoms and volume at 0 K. Springs kept the hot anions from pairing. So fast a quench leaves more disorder than a real glass has, and the composition may really crystallise or unmix.", "cell": "Number 3 of 6. One cell's values scatter about the glass's.", "atoms_in_the_cell": {"O": 70, "Ta": 16, "Te": 15}, "structure": {"method": "A learned potential's quench, last relaxed in r²SCAN+rVV10 by our DFT code.", "cubic_cell_side_angstrom": 11.44, "positions_angstrom": {"O": [[4.77, 1.16, 2.19], [3.47, 4.88, 6.58], [1.48, 5.06, 8.48], [6.51, 3.04, 2.69], [3.03, 8.56, 0.51], [8.78, 6.71, 10.39], [10.03, 8.96, 9.12], [1.93, 4.44, 0.82], [5.07, 8.61, 10.29], [5.41, 5.59, 8.31], [2.55, 4.86, 3.83], [6.92, 1.35, 4.69], [9.85, 2.83, 9.64], [1.9, 0.86, 6.45], [10.17, 6.93, 6.96], [1.18, 7.42, 2.55], [11.1, 7.73, 11.29], [7.99, 5.26, 2.59], [7.61, 9.34, 10.73], [7.73, 4.26, 7.5], [11.21, 5.1, 10.64], [6.52, 5.98, 0.39], [8.31, 11.22, 6.42], [5.82, 11.1, 9.21], [7.99, 10.77, 2.44], [8.75, 0.43, 9.26], [5.12, 5.68, 3.05], [7.08, 0.57, 11.43], [4.54, 3.42, 4.56], [3.91, 8.49, 2.95], [10.93, 0.44, 2.46], [10.65, 4.16, 7.48], [5.96, 5.54, 5.51], [2.97, 9.75, 5.3], [6.65, 2.33, 9.51], [7.94, 3.8, 11.35], [1.43, 10.09, 3.21], [10.75, 5.46, 1.74], [4.3, 1.33, 7.7], [4.14, 0.71, 4.78], [7.76, 9.46, 8.06], [1.35, 10.96, 0.55], [9.9, 3.06, 2.79], [5.73, 7.92, 6.71], [4.24, 11.07, 11.39], [7.02, 10.14, 4.57], [5.45, 10.67, 6.63], [8.93, 4.36, 5.08], [2.74, 1.71, 0.65], [9.54, 9.44, 3.94], [0.94, 8.29, 7.99], [3.35, 7.31, 7.86], [3.26, 6.51, 10.19], [3.74, 3.91, 9.62], [9.92, 6.79, 4.03], [3.19, 7.18, 5.16], [10.36, 9.62, 6.57], [0.0, 4.71, 4.37], [1.39, 2.83, 10.08], [1.21, 2.43, 3.06], [10.82, 0.5, 7.58], [10.14, 10.29, 0.08], [9.45, 1.61, 0.63], [8.21, 8.12, 5.7], [2.97, 9.94, 7.7], [11.07, 2.14, 5.41], [4.73, 3.93, 0.81], [5.84, 9.41, 1.35], [8.94, 8.23, 1.5], [0.82, 8.2, 5.31]], "Ta": [[6.85, 9.36, 6.45], [9.31, 8.65, 11.14], [0.09, 3.84, 9.33], [5.31, 1.93, 3.81], [2.4, 8.42, 6.67], [3.12, 3.42, 11.38], [9.71, 4.98, 3.37], [6.22, 4.69, 1.94], [3.64, 11.34, 6.42], [3.38, 5.36, 8.46], [9.37, 10.59, 7.97], [4.06, 5.39, 4.84], [2.11, 8.44, 3.72], [8.42, 1.92, 10.57], [6.13, 10.53, 11.0], [10.11, 8.1, 5.38]], "Te": [[3.26, 0.1, 1.47], [11.09, 2.19, 1.64], [7.89, 8.93, 2.95], [10.95, 7.28, 8.63], [3.24, 8.4, 9.97], [0.18, 0.42, 5.86], [6.16, 1.17, 8.1], [0.03, 10.2, 1.63], [0.65, 6.22, 0.68], [7.46, 5.35, 10.34], [9.16, 3.35, 6.66], [6.74, 6.13, 7.09], [4.66, 7.92, 1.31], [1.36, 3.5, 4.61], [8.34, 0.12, 4.35]]}}, "density": {"method": "The volume that VASP's r²SCAN+rVV10 gave after the learned potential's quench.", "known_error": "It was 4% from the measured density (root mean square) in 45 oxide glasses and dense films.", "g_per_cm3": 6.58}, "thermal_conductivity": {"method": "Calculated by the harmonic theory of Allen and Feldman, in r²SCAN+rVV10 without spin, by our plane-wave PAW DFT code. That relaxed the cell's atoms again at its volume, to 0.003 eV/Å, and found its force constants by perturbation theory, at 500 eV and Γ. They were interpolated to 4×4×4 wavevectors, with the long-ranged forces of the Born charges. A mode's diffusivity sums its couplings to the others by the heat flux, and we gave that sum's delta function a Gaussian's standard deviation of 0.99 meV, which is four spacings of the lower half of the modes. The modes have Bose–Einstein statistics, and the structure is frozen at every temperature. Anharmonicity, the long free paths of sound waves, any electrons' heat and a film's interfaces are left out.", "known_error": "It usually reads low, and it failed its check on films. For about 55 bulk oxide glasses at room temperature, it gave a median 0.8 of the measured value, and 0.65 to 1.1 for eight in ten. About a quarter of those were measured as diffusivities, which we multiplied by our own heat capacities. For 19 oxide and nitride films the median was 0.8 too, but that range was 0.5 to 1.6, and it predicted the changes between one laboratory's films no better than assuming none. In–Zn and In–Ga–Zn oxides read 0.45 to 0.75, and no oxide of Hf or Zr could be checked. Other temperatures are nearly unchecked, and the cold values can be much lower still, as Si₃N₄'s was at 100 K.", "at_300_k_w_per_m_k": 0.606, "along_x_y_and_z_at_300_k_w_per_m_k": [0.661, 0.541, 0.616], "by_temperature_w_per_m_k": {"100 K": 0.334, "150 K": 0.44, "200 K": 0.514, "250 K": 0.567, "300 K": 0.606, "400 K": 0.657, "500 K": 0.687, "600 K": 0.705}}, "dielectric_response": {"method": "Perturbation theory in r²SCAN+rVV10 by our DFT code, on a shifted 2×2×2 mesh, with the ions' part from the harmonic modes at Γ. One soft mode can dominate that part in a cell.", "known_error": "These weren't themselves checked against measurements. In 356 oxide cells both constants were a median 2% above those of a method in VASP, whose static constant erred by about 25% against measured oxides. That one was 1.6 to 1.8 times too high for five of nine films with much La or Zr, and only 0.4 to 0.6 of the four highest measured constants, those of Nb₂O₅, SrTa₂O₆, LaLuO₃ and a bismuth borate.", "electronic_dielectric_constant": 4.46, "static_dielectric_constant": 23.5, "mean_born_charges_e": {"O": -2.44, "Ta": 6.66, "Te": 4.31}}, "run_times": ["r²SCAN+rVV10 relaxation, perturbation theory with a field and Allen–Feldman sums in our DFT code (101 atoms): 690 s on 16 vCPUs (AMD EPYC)."]}